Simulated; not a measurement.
{"formula": "CdGa2SnAs4", "space_group": "I-42m", "property": "lattice thermal conductivity", "of": {"temperature_K": 600}, "method": {"name": "the phonons' Boltzmann equation with three-phonon, four-phonon and isotope scattering, and wave-like tunnelling between branches, on forces from r²SCAN+rVV10", "program": "The DFT code, phono3py 4.13 and FourPhonon 1.3, with our own scripts for the force constants", "known_error": "In our test of r²SCAN near 300 K on 44 crystals that are bonded in three dimensions, it lay typically 13% above single crystals' measured values and 50% above polycrystals', and one in ten was off by a factor of 2."}, "notes": ["The crystal is taken as perfectly ordered, and any mixing of its elements on one kind of site, as in a solid solution, would usually lower the conductivity, and greatly if their masses differ widely.", "The conductivity is a mean over directions, for the perfect lattice as it is at 0 K, whether or not that survives to this temperature.", "The force constants were fitted to the forces in 140 randomly displaced supercells, without the long-range forces of Born charges, for which the crystal's gap in r²SCAN+rVV10 is too narrow.", "The strongest bonds set the cubic forces' share, which says little of a loosely held atom.", "The carriers' medians are weighted by the heat that each mode carries, and that of the free path needn't be the product of the other two. These medians follow whichever modes still carry the heat, so more scattering can raise them.", "Branches are counted from the lowest at each wavevector.", "The phonons' mesh has 1,210 wavevectors, and a listed mode's share of the heat is that of all its equivalent wavevectors together. The modes nearest Γ also stand for the longer waves that the mesh misses, so their shares, and those of the lowest frequencies, depend on the mesh. The four-phonon rates are sampled at random, so the lifetime and share of a mode that is scattered mostly that way can be far off.", "Tunnelling between branches is in the conductivity, and is left out of the shares of the heat and of the medians.", "The grains' walls are taken to scatter every phonon. The values by axis within one grain have the bulk crystal's tunnelling.", "Wavevectors q are in the reciprocal axes of the conventional cell.", "The values leave out spin–orbit coupling.", "The remaining notes are on the crystal's structure and ground state.", "The ground state's two gaps alone don't show whether spin–orbit coupling has inverted the bands.", "With spin–orbit coupling a gap in r²SCAN+rVV10 is usually too narrow, unless the bands are inverted, so it needn't be nearer the real one than the gap without."], "caution": "The crystal's structure or ground state is in some doubt; see the notes after the results.", "values": {"conductivity_W_per_m_K": 5.1, "conductivity_by_axis_W_per_m_K": {"a": 5.3, "b": 5.3, "c": 4.7}, "isotopically_pure_conductivity_W_per_m_K": 5.1, "conductivity_in_100_nm_grains_W_per_m_K": 2.9, "conductivity_by_axis_within_one_100_nm_grain_W_per_m_K": {"a": 3.1, "b": 3.1, "c": 2.4}, "frequency_below_which_heat_is_carried_in_100_nm_grains_cm-1": {"50%": 50, "90%": 127}, "percent_of_heat_by_the_lowest_three_branches_in_100_nm_grains": 56, "lattice_thermal_diffusivity_mm2_per_s": 3.1, "isochoric_heat_capacity_MJ_per_m3_K": 1.62, "heat_carriers": {"median_free_path_nm": 77, "median_speed_km_per_s": 2.3, "median_lifetime_ps": 34, "percent_of_heat_capacity_that_carries_half_the_heat": 0.77}, "frequency_below_which_heat_is_carried_cm-1": {"50%": 37, "90%": 108}, "percent_of_heat_by_frequency_cm-1": {"0 to 20": 12, "20 to 40": 42, "40 to 60": 20, "60 to 80": 7, "80 to 100": 6, "100 to 120": 5, "120 to 140": 3, "over 140": 4}, "percent_of_heat_by_branch": {"1": 28, "2": 23, "3": 23, "4": 1, "5": 2, "6": 1, "7 to 24": 21}, "modes_that_carry_the_most_heat": [{"branch": 3, "at": "q = (1/11, 0, 0)", "equivalent_wavevectors": 4, "frequency_cm-1": 21, "speed_km_per_s": 4.1, "lifetime_ps": 120, "percent_of_heat": 5.0}, {"branch": 3, "at": "q = (1/11, 0, 1/5)", "equivalent_wavevectors": 8, "frequency_cm-1": 35, "speed_km_per_s": 4.3, "lifetime_ps": 52, "percent_of_heat": 4.3}, {"branch": 3, "at": "q = (0, 0, 1/5)", "equivalent_wavevectors": 2, "frequency_cm-1": 24, "speed_km_per_s": 4.2, "lifetime_ps": 130, "percent_of_heat": 3.1}, {"branch": 1, "at": "q = (1/11, 0, 1/5)", "equivalent_wavevectors": 8, "frequency_cm-1": 15, "speed_km_per_s": 1.9, "lifetime_ps": 180, "percent_of_heat": 3.0}, {"branch": 1, "at": "q = (1/11, 0, 0)", "equivalent_wavevectors": 4, "frequency_cm-1": 14, "speed_km_per_s": 2.6, "lifetime_ps": 160, "percent_of_heat": 2.7}, {"branch": 2, "at": "q = (1/11, 0, 0)", "equivalent_wavevectors": 4, "frequency_cm-1": 15, "speed_km_per_s": 2.7, "lifetime_ps": 140, "percent_of_heat": 2.5}, {"branch": 3, "at": "q = (1/11, 1/11, 1/5)", "equivalent_wavevectors": 8, "frequency_cm-1": 43, "speed_km_per_s": 4.3, "lifetime_ps": 31, "percent_of_heat": 2.3}, {"branch": 3, "at": "q = (1/11, 1/11, 0)", "equivalent_wavevectors": 4, "frequency_cm-1": 33, "speed_km_per_s": 4.3, "lifetime_ps": 55, "percent_of_heat": 2.2}], "heat_capacity_weighted_anharmonic_linewidth_percent_of_frequency": 2.2, "cubic_forces_at_classical_thermal_displacements_percent_of_harmonic": 25, "four_phonon_percent_of_heat_carrying_phonons_scattering": 23, "tunnelling_percent_of_conductivity": 3}, "structure": {"cell": {"a": 5.852, "c": 11.732}, "sites": [["Cd", "2a", 0, 0, 0], ["Ga", "4d", 0, 0.5, 0.25], ["Sn", "2b", 0, 0, 0.5], ["As", "8i", 0.2502, 0.2502, 0.1346]], "relaxed_in": "r²SCAN+rVV10", "starting_structure": "a calculated one from the Alexandria database"}, "ground_state": {"method": "r²SCAN+rVV10", "program": "dft", "energy_above_hull_meV_per_atom": 24, "magnetic_order": "none"}, "notes_on_the_results": {"notes": ["The conductivity would be 32% higher without four-phonon scattering, and 1% lower in the relaxation-time approximation.", "Our own correction for the longest sound waves, which phono3py's mesh samples poorly, gives 13% of the conductivity.", "Tunnelling isn't calculated again for the mean values without four-phonon scattering, with one isotope of each element and in grains, but is held at 0.16 W/(m K).", "By the fitted force constants, the lowest optical mode at Γ is 57 cm⁻¹, moving the atoms mostly perpendicular to c, with 36% of its kinetic energy on As, 32% on Cd and 28% on Ga; and the lowest mode of the waves that double the cell, at q = (1/2, 1/2, 0), is 43 cm⁻¹, moving the atoms mostly perpendicular to c, with 42% of its kinetic energy on Cd, 33% on As and 24% on Sn.", "A separate calculation of its harmonic spectrum, by frozen waves, found no imaginary mode at its own wavevectors.", "The remaining notes are on the crystal's structure and ground state.", "In r²SCAN+rVV10, a gap as narrow as this crystal's is often half the real one, or less."]}, "run_times": {"this_property": ["Drawing of randomly displaced supercells: 1 s on 4 vCPUs (Intel Xeon).", "r²SCAN+rVV10 single point, 144 runs: from 14 s (24 atoms, 32 k-points) to 77 s (40 atoms, 60 k-points) on 16 vCPUs (AMD EPYC), summing to 71 min.", "phono3py and FourPhonon, phonon Boltzmann transport with three-phonon scattering and randomly sampled four-phonon processes, after a fit of force constants to given forces (8 atoms, 1,210 three-phonon q-points): 3.2 min on 16 vCPUs (Intel Xeon).", "Together these used 20 vCPU-hours."]}}